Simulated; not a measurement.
{"formula": "Ca2Pd3Si2", "space_group": "C2/m", "property": "electric field gradients and quadrupole couplings", "method": {"name": "r²SCAN", "program": "our DFT code", "known_error": "In our tests on 74 crystals, 83 quadrupole couplings of various elements lay typically 10% from the measured ones, and within 25% four times in five, though small ones can be far off."}, "notes": ["The gradients are for atoms at rest. Vzz is the tensor's principal value of largest size. A coupling is the size of eQVzz/h, for the isotope's tabulated quadrupole moment Q (Stone, IAEA, INDC(NDS)-0833, 2021). A site's number counts its element's sites in the structure's order."], "caution": "Some of these results are doubtful; see the notes after them.", "structure": {"cell": {"a": 10.783, "b": 3.857, "c": 7.06, "beta": 114.74}, "sites": [["Ca", "4i", 0.3704, 0, 0.2322], ["Pd", "2a", 0, 0, 0], ["Pd", "4i", 0.145, 0, 0.428], ["Si", "4i", 0.3529, 0, 0.7735]], "relaxed_in": "r²SCAN", "starting_structure": "a calculated one from the Alexandria database"}, "values": {"sites": {"Ca": {"Vzz_1e21_V_per_m2": 2.04, "asymmetry": 0.91, "Vzz_axis": "at 72° to its shortest bond (to Si)", "isotope": "43Ca", "quadrupole_coupling_size_MHz": 2.02, "highest_NQR_line_MHz": 0.394}, "Pd1": {"Vzz_1e21_V_per_m2": -12.1, "asymmetry": 0.44, "isotope": "105Pd", "quadrupole_coupling_size_MHz": 193, "highest_NQR_line_MHz": 56.0}, "Pd2": {"Vzz_1e21_V_per_m2": -7.81, "asymmetry": 0.78, "isotope": "105Pd", "quadrupole_coupling_size_MHz": 125, "highest_NQR_line_MHz": 34.1}, "Si": {"Vzz_1e21_V_per_m2": -1.25, "asymmetry": 0.37}}}, "ground_state": {"method": "r²SCAN", "program": "our DFT code", "energy_above_hull_meV_per_atom": 66, "magnetic_order": "none"}, "notes_on_the_results": {"notes": ["The gradient at Pd1 and Pd2 is what is left of large parts that cancel. In our repeats of gradients over 0.3 × 10²¹ V/m² that passed our other checks, our DFT code's and VASP's sizes differed by over a quarter at 3 of 36 sites of Pd and 12 of 55 of Pt.", "At Pd1, Pd2 and Si, a coarser mesh of k-points may change the gradient by up to a quarter, or by 0.04 × 10²¹ V/m² where it is small.", "Where the asymmetry is near 1, Vzz's sign and axis say little."]}, "run_times": {"this_property": ["Our DFT code, r²SCAN single point with electric field gradients, 2 runs (7 atoms): 13 s (1,470 k-points) and 21 s (2,880 k-points) on 16 vCPUs (AMD EPYC)."]}}